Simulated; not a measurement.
{"formula": "Cd5V3O(PO4)6", "space_group": "C2/c", "property": "magnetic ordering temperature, exchange couplings and magnons", "method": {"name": "r²SCAN+U (U = 1 eV on V) fit to collinear orders' energies, with a classical Monte Carlo", "program": "The DFT code and UppASD 6.0.2", "known_error": "On oxides and fluorides with a U it was mostly too low, and came within a quarter of the measured ordering temperature for 7 of 9 in our first test but only 1 of 11 in a second, where it gave 0.1 to 2 times the measured one, and it was far too high for a ferromagnetic iodide."}, "notes": ["These values belong to the calculated collinear order, which may well not be the real one, and another order would have others.", "The couplings are from the energies of collinear orders, with the relaxed crystal held. 13 runs were made, in cells of up to 156 atoms. The k-meshes have 6 to 12 points.", "The model leaves out anisotropy, which can hold a collinear order against a small gain.", "The Curie–Weiss temperature is much rougher than an ordering temperature, and can have the wrong sign where couplings compete.", "A coupling's neighbours are the number of such pairs that an atom of its first site has, on average.", "With a U the couplings and magnons may still be too strong. Classical spins order too low, which can hide that in the temperature.", "An element's sites are numbered as they come in the structure.", "The remaining notes are on the crystal's structure and ground state.", "In our tests on oxides, the gap in r²SCAN with a U missed measured ones by 0.5 eV on average, and was about as often too wide as too narrow.", "r²SCAN+U can choose the wrong magnetic order, or give one to a crystal that really has none."], "caution": "Some of these results are doubtful; see the notes after them.", "structure": {"cell": {"a": 16.913, "b": 4.726, "c": 24.192, "beta": 103.05}, "sites": [["Cd", "4a", 0, 0, 0], ["Cd", "8f", 0.0599, 0.4776, 0.3821], ["Cd", "8f", 0.1671, 0.4789, 0.2096], ["V", "4e", 0, 0.9414, 0.25], ["V", "8f", 0.231, 0.0077, 0.587], ["P", "8f", 0.0717, 0.0437, 0.6406], ["P", "8f", 0.1496, 0.4726, 0.0027], ["P", "8f", 0.1763, 0.0095, 0.3252], ["O", "4e", 0, 0.2799, 0.25], ["O", "8f", 0.0031, 0.1413, 0.592], ["O", "8f", 0.0628, 0.1952, 0.697], ["O", "8f", 0.0651, 0.2765, 0.1477], ["O", "8f", 0.0693, 0.375, 0.477], ["O", "8f", 0.095, 0.1561, 0.8118], ["O", "8f", 0.1338, 0.2054, 0.0358], ["O", "8f", 0.1561, 0.1401, 0.6356], ["O", "8f", 0.168, 0.2679, 0.3621], ["O", "8f", 0.1835, 0.3762, 0.951], ["O", "8f", 0.1996, 0.1105, 0.2697], ["O", "8f", 0.2107, 0.3402, 0.5422], ["O", "8f", 0.2449, 0.1885, 0.8537]], "relaxed_in": "r²SCAN+U (U = 1 eV on V)", "starting_structure": "a measured one from the Crystallography Open Database"}, "values": {"curie_temperature_K": null, "mean_field_temperature_K": null, "curie_weiss_temperature_K": -0.78, "model_keeps_the_order": false, "magnon_bandwidth_meV": null, "mean_spins_with_what_they_induce_μB": {"V1": 1.0, "V2": 2.0}, "chief_couplings": [{"pair": "V2–V2", "distance_Å": 4.73, "neighbours": 2, "spins": "parallel", "J_meV": -0.19}, {"pair": "V2–V2", "distance_Å": 4.96, "neighbours": 1, "spins": "parallel", "J_meV": -0.01}, {"pair": "V2–V2", "distance_Å": 5.03, "neighbours": 1, "spins": "parallel", "J_meV": 0.41}, {"pair": "V1–V2", "distance_Å": 5.71, "neighbours": 2, "spins": "opposed", "J_meV": -0.1}, {"pair": "V1–V2", "distance_Å": 5.91, "neighbours": 2, "spins": "opposed", "J_meV": -0.01}, {"pair": "V1–V2", "distance_Å": 6.15, "neighbours": 2, "spins": "opposed", "J_meV": -0.13}]}, "ground_state": {"method": "r²SCAN+U", "program": "dft", "energy_above_hull_meV_per_atom": 0, "magnetic_order": "ferrimagnetic", "kind_of_order_is_decided_in_this_method": false}, "notes_on_the_results": {"notes": ["They are fitted to E = −Σ J e·e over pairs of unit vectors, so a positive J favours parallel spins. There are 7 couplings, out to 6.2 Å, which take in those of longer bonds. Of the couplings, 1 is too small to tell from none, and taken as none. The fit misses the energies by 0.00 meV per spin, where those energies span 0.75 meV per spin. One of the orders lies 0.17 meV per spin below the calculated order.", "All of one atom's couplings add up to: V1 +0.47, V2 +0.24 meV. In such a sum each counts as positive where it favours this order. In the model, parallel spins lie 0.31 meV per spin above this order, with the structure held.", "Cooled in UppASD, the model ends in a spiral or canted state, 0.21 meV per spin below this order. That gain is 57.0% of the cooled state's energy. In that state the V2–V2 pairs at 4.73 Å that are parallel in this order have a mean cosine of −1.00, and the V1–V2 pairs at 5.71 Å that are opposed in this order have a mean cosine of −0.62.", "In a classical Monte Carlo (UppASD) the cooled state orders at 0.95 K, against 3.3 K in mean field. Since that state isn't the collinear order that was calculated, neither of its temperatures is given as a value. Many other orders have almost the same energy, and the order in which the simulated sample began may only be frozen in, so the Monte Carlo's figure is an upper bound. In a ferrimagnet the Curie–Weiss temperature describes only the susceptibility far above the transition, and says little about the transition itself.", "With the same couplings, quantum spins that all had one S would have mean-field and Curie–Weiss temperatures (S + 1)/S times as large as these classical ones. But the model's moments differ in size, and if the real spins do too, no such factor holds.", "The remaining notes are on the crystal's structure and ground state.", "The magnetic order is undecided, since the lowest states are too close to rank with confidence.", "The gap depends on the order: in r²SCAN+U and on the same k-points, another state, with opposed spins and no net moment, has a gap that is 0.11 eV wider."]}, "run_times": {"this_property": ["r²SCAN+U single point, 13 runs (spin-polarised): from 38 s (78 atoms, 12 k-points) to 2.9 min (156 atoms, 9 k-points) on 16 vCPUs, summing to 20 min.", "UppASD, classical Heisenberg Monte Carlo temperature scan with the model's ground state (6 spins and 20 couplings per cell, supercells of some thousands of spins): 44 s on 16 vCPUs (AMD EPYC).", "Together these used 5.6 vCPU-hours."]}}